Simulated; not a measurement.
{"formula": "Li2MgPd4Al", "space_group": "R-3m", "property": "relaxed structure and formation energy", "method": {"name": "r²SCAN", "program": "dft", "known_error": "On alloys and other crystals with few anions or none in our tests, it missed measured formation enthalpies by 0.05 eV per atom and volumes by 1.5% on average. Its competing phases and elements may have used any of our builds. Put on one zero, their energies agreed within 0.13 meV per atom in nine of ten, but about one magnetic run in fifty ended in another state."}, "notes": ["A learned potential took the relaxation's first steps, and DFT finished it. No distortion of lower symmetry was looked for, except any that an order of spins or orbitals brings, so the crystal may be unstable against one.", "The hull is built from a list of measured and predicted phases of these elements, in the same method. Most of those were relaxed by a learned potential and then loosely by DFT, which in a few left the potential's cell as it was.", "In our tests the cohesive energies of 22 transition metals missed by 0.4 eV per atom on average, and a compound carries its elements' errors in proportion.", "The states at the Fermi level are averaged over about 0.1 eV.", "A label such as Pd1 counts that element's sites, in the structure's order.", "Our list of phases has no other structure of this formula, so none was compared."], "structure": {"cell": {"a": 4.278, "c": 20.958}, "sites": [["Li", "6c", 0, 0, 0.2507], ["Mg", "3a", 0, 0, 0], ["Pd", "6c", 0, 0, 0.1282], ["Pd", "6c", 0, 0, 0.3786], ["Al", "3b", 0, 0, 0.5]], "relaxed_in": "r²SCAN", "before_relaxation": {"source": "a guess, made by putting other elements into another crystal's structure, and relaxing or resizing it with learned potentials", "space_group": "R-3m", "cell": {"a": 4.291, "c": 21.034}, "sites": [["Li", "6c", 0, 0, 0.2509], ["Mg", "3a", 0, 0, 0], ["Pd", "6c", 0, 0, 0.1285], ["Pd", "6c", 0, 0, 0.3789], ["Al", "3b", 0, 0, 0.5]]}}, "values": {"formation_energy_eV_per_atom": -0.708, "energy_above_hull_meV_per_atom": 0, "cohesive_energy_eV_per_atom": 3.82, "band_gap_eV": 0.0, "states_at_fermi_level_per_eV_per_atom": 0.3, "unenhanced_sommerfeld_coefficient_mJ_per_K2_per_mol_of_atoms": 0.71, "density_g_per_cm3": 7.36, "volume_Å3_per_atom": 13.84, "magnetic_order": "none", "dimensions_of_bonding": 3, "is_polar": false, "nearest_neighbours_Å": {"Pd–Al": 2.54, "Li–Pd": 2.57, "Mg–Pd": 2.65}, "neighbours": {"Li": "8 Pd at 2.57 to 2.68 Å, 3 Mg at 3.02 Å and 3 Al at 3.03 Å", "Mg": "8 Pd (6 at 2.65 and 2 at 2.69 Å) and 6 Li at 3.02 Å", "Pd1": "4 Li (1 at 2.57 and 3 at 2.65 Å), 3 Al at 2.60 Å, 1 Mg at 2.69 Å and 6 Pd (3 at 2.95 and 3 at 3.02 Å)", "Pd2": "1 Al at 2.54 Å, 4 Li (3 at 2.59 and 1 at 2.68 Å), 3 Mg at 2.65 Å and 3 Pd at 3.02 Å", "Al": "8 Pd (2 at 2.54 and 6 at 2.60 Å) and 6 Li at 3.03 Å"}, "lowest_mixture_of_other_formulas": [{"formula": "Li2Pd3Al", "space_group": "P-3m1", "share_of_atoms": 0.75, "formation_energy_eV_per_atom": -0.705, "structure_is_from": "OQMD"}, {"formula": "MgPd", "space_group": "Pm-3m", "share_of_atoms": 0.25, "formation_energy_eV_per_atom": -0.717, "structure_is_from": "the Materials Project"}], "energy_above_that_mixture_meV_per_atom": 0}, "notes_on_the_results": {"notes": ["The formation energy is relative to bcc Li, hcp Mg, fcc Pd (ferromagnetic in r²SCAN, unlike the real metal; the moments lower that metal by about 10 meV per Pd atom) and fcc Al.", "The relaxed crystal is itself among the listed phases, one built by analogy with a form of Li₂MgPd₄Ge.", "No lower state came from starting with parallel spins."]}, "run_times": {"relaxation_and_ground_state": ["The learned potential PET-MAD, first guess at the structure, which DFT may not use (8 atoms): 10 s on 4 vCPUs (AMD EPYC).", "r²SCAN single point, 5 runs (8 atoms): from 6 s (256 k-points, light settings) to 12 s (108 k-points, spin-polarised) on 4 vCPUs, summing to 46 s.", "r²SCAN relaxation (8 atoms, 392 k-points, 6 steps): 13 s on 4 vCPUs (Intel Xeon).", "r²SCAN relaxation (8 atoms, 864 k-points, 4 steps): 10 s on 16 vCPUs (Intel Xeon).", "r²SCAN single point with band energies (8 atoms, 500 k-points, bands at 213 k-points): 6 s on 16 vCPUs (Intel Xeon).", "Together these used 8.9 vCPU-minutes."]}}